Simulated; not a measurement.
{"formula": "C2H4CdCl2N4", "space_group": "P2_1/c", "property": "effective masses", "method": {"name": "r²SCAN+rVV10 without spin–orbit coupling or phonons, as the bare bands' conductivity masses, averaged over each edge's carriers at 300 K", "program": "The DFT code and BoltzTraP2 26.3.1", "known_error": "We have no test on bands as narrow as its holes', whose masses depend strongly on the functional, and whose real carriers often hop as small polarons, while in our tests the electrons' masses of 12 semiconductors were 8% off HSE06's."}, "notes": ["A carrier's mass is the harmonic mean over directions.", "The distance to the next band is the least at one k-point, among the states within 0.1 eV of the edge.", "Coordinates of k are in the reciprocal axes of the conventional cell.", "The remaining notes are on the crystal's structure and ground state.", "The gap in r²SCAN+rVV10 is typically 20 to 30% too narrow, by our tests."], "structure": {"cell": {"a": 6.73, "b": 8.959, "c": 11.732, "beta": 116.37}, "sites": [["Cd", "4e", 0.2269, 0.0971, 0.4736], ["C", "4e", 0.222, 0.1806, 0.1919], ["C", "4e", 0.2489, 0.031, 0.0422], ["N", "4e", 0.215, 0.1681, 0.0803], ["N", "4e", 0.2266, 0.0174, 0.9247], ["N", "4e", 0.2241, 0.1994, 0.291], ["N", "4e", 0.299, 0.5881, 0.6168], ["H", "4e", 0.2002, 0.1073, 0.8674], ["H", "4e", 0.2549, 0.5822, 0.3936], ["H", "4e", 0.3113, 0.5843, 0.7062], ["H", "4e", 0.3127, 0.6897, 0.5832], ["Cl", "4e", 0.199, 0.5568, 0.1525], ["Cl", "4e", 0.3442, 0.6564, 0.9037]], "relaxed_in": "r²SCAN+rVV10", "starting_structure": "a measured one from the Crystallography Open Database"}, "values": {"electron_mass_mₑ": 2.6, "electron_masses_by_direction_mₑ": {"at 5° from c": 1.3, "at 5° from the normal to the bc plane": 5.1, "along b": 6.1}, "electron_density_of_states_mass_mₑ": 5.3, "effective_density_of_conduction_states_at_300_K_per_cm3": 3e+20, "conduction_bottom_at": "near k = (0, 0.39, 0)", "distance_to_the_next_conduction_band_eV": 0.0, "hole_mass_mₑ": 8.9, "hole_masses_by_direction_mₑ": {"at 14° from the normal to the ab plane": 6.5, "at 14° from a": 10, "along b": 12}, "hole_density_of_states_mass_mₑ": 12, "effective_density_of_valence_states_at_300_K_per_cm3": 1e+21, "valence_top_at": "near k = (0.41, 0.35, −0.28)", "distance_to_the_next_valence_band_eV": 0.0}, "ground_state": {"method": "r²SCAN+rVV10", "program": "dft", "energy_above_hull_meV_per_atom": 83, "magnetic_order": "none"}, "run_times": {"this_property": ["r²SCAN+rVV10 single point with band energies, 6 runs (52 atoms, 16 k-points): from 11 s (bands at 2 k-points) to 1.9 min (bands at 320 k-points) on 16 vCPUs (AMD EPYC), summing to 5.2 min.", "BoltzTraP2, band interpolation and Boltzmann transport (52 atoms, 15 bands, 483 irreducible k-points): 7 s on 4 vCPUs (AMD EPYC).", "Together these used 84 vCPU-minutes."]}}